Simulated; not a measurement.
{"property": "binding of a point defect to a dislocation", "host": "Si", "host_structure": "diamond-cubic", "dislocation": "perfect 60° dislocation", "burgers_vector": "1/2⟨110⟩, 3.85 Å long", "line": "⟨110⟩", "glide_plane": "{111}", "form": "glide set, with a 5/7 ring and its core atoms paired along the line (rings as seen along the line)", "defect": "Sn in place of Si", "series": ["Substitutes for Si, and its vacancy, at the perfect 60° dislocation (glide set) in Si, by defect", "Sn in place of Si at the dislocations of Si, by dislocation", "Substitutional Sn at the perfect 60° dislocation (glide set) in diamond-cubic elements, by host"], "definition": "The defect's energy in the perfect crystal less that at its best place found at the core, each over the same cell without it, so that a positive value means attraction. The defect is defined by the atoms added and removed, and may take any shape. The main value has the Fermi level at the middle of each method's own gap, and on each side the charge that HSE06 makes stable there, among those found. The cores' own bands keep their filling.", "cell": "A periodic cell of 576 atoms, 15.4 Å long along the line, has two straight dislocations of opposite sign. Each lies 18 Å from the nearest other, and the cell was strained to cancel its mean stress, except along the line. They were begun undissociated, and the cell is too small for widely split partials. One dislocation takes the defect.", "method": "Plane-wave PAW DFT in our DFT code, at 0 K, with no vibrations or spin–orbit coupling. Every run has a cutoff of 330 eV (the middle of its fade, and below the program's default for many elements) and Gaussian smearing of 0.01 eV. r²SCAN relaxed the structures, at its own lattice. The values in HSE06 and a dielectric-dependent r²SCAN hybrid (8.5% exact exchange, which is 1/ε∞ in r²SCAN) are single points on those. Each supercell's energy follows our DFT code's search for lower electronic states, magnetic ones included. The reference is a perfect supercell of 576 atoms with the same length along the line. Forces are under 0.02 eV/Å, at the k-point (¼, ¼, ¼). Charged cells have Kumagai and Oba's correction, with r²SCAN's static permittivity (a mean of 11.7), and the two cells are aligned by the potential at the atoms farthest from the cores. A charge counts only where our own test finds its carriers bound to the defect, and not spread through the cell or along a core. A carrier that only a hybrid's own relaxation would trap is missed.", "search": "At the core the learned potential PET-MAD made 79 relaxations, from unlike sites and from random leaps. At each charge of the main search another learned potential relaxed 59 starts. DFT relaxed 12 structures: the lowest of those and some sites picked for their strain or bonding, and at other charges its own lowest and some with a bond opened. The perfect crystal was searched likewise, with 3 in DFT.", "known_errors": "This kind of calculation missed its small check against measurements. In Si, r²SCAN binds neutral O 44% and neutral B 90% more strongly than measured, and neutral Au 53% more weakly, though measurements average over sites. A weaker check of sites, mostly against images of nitride alloys, passed with 9 of 10: in eight cases in GaN, AlN and diamond (four from one experiment) r²SCAN puts the solute on the observed side of the core, as its size alone would, and in GaN it picks the dislocation that gathers more Al, but not the one that gathers more Mg. Binding energies in other hosts, and the charge levels, are unchecked. In 15 repeats, a cell with 1.8 times the atoms changed r²SCAN's binding by 0.025 eV (3%) on average, and by up to 0.08 eV (20%) for a charged dopant in GaAs. In 5, a longer line changed it by 0.016 eV (1%) on average. In 29 random cases, two searches from different seeds, one twice as wide and neither with exchanges of atoms, gave main values within 0.05 eV in 25. For a vacancy and an interstitial in SiC they differed by 0.6 and 0.7 eV (19 and 66%). In 6 cases the energy at some charge differed by over 0.1 eV, so the other charges and the levels are less sure. On 67 bindings in 14 semiconductors, r²SCAN in VASP differed by 0.024 eV (2%) on average, and at most by 0.18 eV (43%), for Cu in InP. That leaves out five in which VASP ended in another spin state, and those in which it gave no value. In 58 tests of r²SCAN, PBEsol and RPBE on small cells, these settings gave forces within 0.5% of those at 600 eV with the default cores.", "doubts": ["Some of these results are doubtful; see the notes after them."], "charge": {"at_the_core": 0, "in_the_perfect_crystal": 0}, "binding_energy_eV": {"r²SCAN": 0.81, "HSE06": 0.81, "dielectric-dependent r²SCAN hybrid": 0.82}, "agreement": "All find attraction. They span 0.01 eV, or 1% of their mean size.", "by_charge": {"+2": {"r²SCAN at the core": "leaves holes in a band", "r²SCAN in the perfect crystal": "leaves holes in a band"}, "0": {"r²SCAN at the core": "4 Si at 2.57–2.69 Å, 0.0 μB", "r²SCAN in the perfect crystal": "4 Si at 2.53 Å, 0.0 μB", "binding_eV": {"r²SCAN": 0.81, "HSE06": 0.81}}, "−2": {"r²SCAN at the core": "leaves electrons in a band", "r²SCAN in the perfect crystal": "leaves electrons in a band"}}, "charge_levels": {"about": "Transitions between the charges that count, in eV above the perfect crystal's valence edge, so with no shallow, hydrogen-like ones. HSE06 has only the charges that r²SCAN makes stable in or near its gap, at the core or in the crystal. The core's are given only within the window in which the clean core stays neutral, as judged by the clean array's bands and by opening a bond to trap two carriers.", "r²SCAN": {"crystal's_gap": 0.77, "in_the_perfect_crystal": "none found", "window": [0.21, 0.34], "at_the_core": "none found", "binding_eV_with_the_Fermi_level_at_the_window's_ends": [0.81, 0.81]}, "HSE06": {"crystal's_gap": 1.15, "in_the_perfect_crystal": "none found", "window": [0.23, 0.73], "at_the_core": "none found", "binding_eV_with_the_Fermi_level_at_the_window's_ends": [0.81, 0.81]}}, "by_place": {"about": "r²SCAN's binding at each unlike place that it relaxed, with the charge 0 there and in the perfect crystal.", "columns": ["x from the core's middle (Å)", "y", "the clean site's volume (% over the crystal's)", "nearest atoms", "binding (eV)"], "rows": [[-0.5, -3.6, 13.2, "4 Si at 2.57–2.69 Å", 0.81], [-0.5, -3.7, 15.1, "4 Si at 2.56–2.68 Å", 0.79], [1.8, -3.0, 10.2, "4 Si at 2.56–2.68 Å", 0.56], [-0.5, 0.4, 2.6, "4 Si at 2.48–2.65 Å", 0.03], [-9.8, 8.7, 0.2, "4 Si at 2.53–2.54 Å", 0.02, "between the dislocations"], [-2.1, 3.5, -9.1, "4 Si at 2.46–2.52 Å", -0.56]]}, "structures_in_r²SCAN": {"about": "Of the main states. Atoms are given in Å from the guest, with z along the line, and at the core y normal to {111}. The crystal's nearest neighbours are 2.36 Å apart. A Löwdin charge depends on its basis, and suits only a comparison of the two places.", "clean_core": {"period_ang": 7.7, "in_7.70_ang_of_line": {"rings_of_3_4_5_or_7_atoms": {"5": 5, "7": 6}, "atoms_without_their_four_usual_neighbours": {}}, "shortest_and_longest_bonds_ang": {"Si–Si": [2.28, 2.54]}, "least_and_greatest_bond_angle_deg": [91, 138]}, "at_the_core": {"ang_from_the_core's_middle": 3.7, "side": "away from the extra half-plane (stretched)", "clean_site's_Voronoi_volume_percent_over_the_crystal's": 13.2, "clean_site's_neighbours": {"Si": 4}, "electron's_potential_energy_at_the_clean_site_over_the_far_atoms'_eV": -0.55, "nearest_atoms": "4 Si at 2.57–2.69 Å", "ang_off_its_site": 0.06, "host_atoms_that_moved_over_0.3_bonds": 0, "Lowdin_charge_e": 0.16, "moment_added_to_the_cell_muB": 0.0, "atoms": ["Sn 0.00 0.00 0.00", "Si -1.44 0.71 2.00", "Si -1.44 0.68 -2.10", "Si -0.03 -2.64 0.07", "Si 2.59 0.68 0.24", "Si -0.07 -0.05 -3.88", "Si -0.07 -0.04 3.89", "Si 3.56 -0.22 -1.72", "Si -1.98 3.01 1.66", "Si 1.11 -3.39 -1.85", "Si -3.63 -0.24 1.84", "Si 1.10 -3.40 2.03", "Si -2.31 -3.42 0.00", "Si -1.92 2.99 -2.17", "Si 3.56 -0.23 2.19", "Si -3.64 -0.25 -2.05"]}, "in_the_perfect_crystal": {"nearest_atoms": "4 Si at 2.53 Å", "ang_off_its_site": 0.0, "host_atoms_that_moved_over_0.3_bonds": 0, "Lowdin_charge_e": 0.17, "moment_added_to_the_cell_muB": 0.0, "relaxation_volume_from_the_cell's_pressure_ang3": 11.8, "atoms": ["Sn 0.00 0.00 0.00", "Si 1.20 -0.85 2.06", "Si 1.20 -0.85 -2.06", "Si -2.39 -0.85 0.00", "Si 0.00 2.53 0.00", "Si 0.00 0.00 3.89", "Si 0.00 0.00 -3.89", "Si -3.38 0.00 1.95", "Si -3.38 0.00 -1.95", "Si -2.25 -3.18 0.00", "Si 2.25 3.18 0.00", "Si 3.38 0.00 1.95", "Si -1.12 3.19 1.95", "Si 3.38 0.00 -1.95", "Si 1.13 -3.18 1.95", "Si -1.12 3.19 -1.95", "Si 1.13 -3.18 -1.95"]}}, "notes_on_the_results": {"doubts": ["In r²SCAN the clean cell would itself take up charge at that Fermi level, so the neutral line isn't the true reference there."]}, "run_times": ["r²SCAN relaxation of the host alone in the dipole's cell, with a search for lower electronic states, in our DFT code (576 atoms): 521 s on 32 vCPUs (Intel Xeon).", "a search of a defect's sites and shapes, with the learned potential PET-MAD, 2 runs (576 atoms): 209 to 245 s each on 16 vCPUs (AMD EPYC, Intel Xeon).", "r²SCAN relaxation of the defect in the dipole's cell, with a search for lower electronic states, in our DFT code, 12 runs (576 atoms): 334 to 793 s each on 32 vCPUs (AMD EPYC, Intel Xeon).", "relaxations with a learned potential, and not DFT, 6 runs (576 atoms): 4 to 8 s each on one shared H100.", "HSE06 single point of the defect in the dipole's cell, with a search for lower electronic states, in our DFT code (576 atoms): 42 s on one H200.", "HSE06 single point of the host alone in the dipole's cell, with a search for lower electronic states, in our DFT code (576 atoms): 46 s on one H200.", "r²SCAN relaxation of carriers that the clean core traps, in the dipole's cell, with a search for lower electronic states, in our DFT code, 2 runs (576 atoms): 480 to 506 s each on 32 vCPUs (AMD EPYC).", "dielectric-dependent r²SCAN hybrid single point of the defect in the dipole's cell, with a search for lower electronic states, in our DFT code (576 atoms): 70 s on one H200.", "dielectric-dependent r²SCAN hybrid single point of the host alone in the dipole's cell, with a search for lower electronic states, in our DFT code (576 atoms): 60 s on one H200.", "r²SCAN relaxation of the host alone in the perfect supercell, with a search for lower electronic states, in our DFT code (576 atoms): 321 s on 32 vCPUs (AMD EPYC).", "r²SCAN relaxation of the defect in the perfect supercell, with a search for lower electronic states, in our DFT code, 3 runs (576 atoms): 305 to 385 s each on 32 vCPUs (AMD EPYC).", "HSE06 single point of the defect in the perfect supercell, with a search for lower electronic states, in our DFT code (576 atoms): 48 s on one H100.", "HSE06 single point of the host alone in the perfect supercell, with a search for lower electronic states, in our DFT code (576 atoms): 47 s on one H100.", "dielectric-dependent r²SCAN hybrid single point of the defect in the perfect supercell, with a search for lower electronic states, in our DFT code (576 atoms): 59 s on one H200.", "dielectric-dependent r²SCAN hybrid single point of the host alone in the perfect supercell, with a search for lower electronic states, in our DFT code (576 atoms): 56 s on one H200."]}